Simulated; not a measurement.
{"formula": "BiOF", "space_group": "P4/nmm", "property": "surface energy and band edges", "of": {"face": "(0 0 1)", "termination": "F, with Bi at 0.87 Å beneath it as cut"}, "method": {"name": "r²SCAN on a slab, with HSE06 for the band edges that are marked so", "program": "dft", "known_error": "In our tests on ten faces, ionisation energies were on average 0.4 eV off in HSE06 and 0.8 in r²SCAN, and up to 1.1 and 1.7 too low (MgO), and seven faces' affinities 0.3 and 0.4 eV off on average, and up to 0.9 and 1.2; the surface energy is untested."}, "notes": ["The cut breaks 14.3 Bi–F (2.77 Å) bonds per nm², for the two new faces together.", "The slab is bare and stoichiometric. A learned potential (PET-OMat) chose its cut and starting positions, from which r²SCAN relaxed it, with its middle held. A reconstruction may have been missed.", "The remaining notes are on the crystal's structure and ground state.", "With spin–orbit coupling a gap in r²SCAN is usually too narrow, so it needn't be nearer the real one than the gap without."], "structure": {"origin_choice": 2, "cell": {"a": 3.741, "c": 6.217}, "sites": [["Bi", "2c", 0.25, 0.25, 0.2077], ["O", "2a", 0.75, 0.25, 0], ["F", "2c", 0.25, 0.25, 0.6531]], "relaxed_in": "r²SCAN", "starting_structure": "a measured one from the Crystallography Open Database", "slab": {"atoms": 24, "thickness_A": 24.9, "surface_cell": {"a": 3.74, "b": 3.74, "gamma": 90.0}}}, "values": {"surface_energy_J_per_m2": 0.22, "ionisation_energy_eV": 6.87, "electron_affinity_eV": 3.1, "ionisation_energy_hse06_eV": 7.4, "electron_affinity_hse06_eV": 2.9, "gap_at_face_eV": 3.77, "tensile_surface_stress_averaged_over_directions_N_per_m": 0.3, "outer_atoms_move_out_from_slab_middle_A": {"F": -0.02}}, "ground_state": {"method": "r²SCAN", "program": "dft", "energy_above_hull_meV_per_atom": 0, "magnetic_order": "none"}, "notes_on_the_results": {"notes": ["The values leave out spin–orbit coupling, which takes the crystal's gap from 3.77 to 3.30 eV, and can move both band edges.", "The remaining notes are on the crystal's structure and ground state.", "Without spin–orbit coupling, a wide gap in r²SCAN of an oxide of Bi is typically within about 10% of the measured edge of absorption."]}, "run_times": {"this_property": ["The learned potential PET-OMat, first guess at the structure, which DFT may not use (6 atoms): 13 s on 4 vCPUs (Intel Xeon).", "The learned potential PET-OMat, screening and relaxations of candidate slabs, 3 runs (at most 128 atoms): from 54 s (1 face) to 2.6 min (12 faces) on 16 vCPUs (AMD EPYC), summing to 4.6 min.", "r²SCAN relaxation in a fixed cell, 9 runs (cell with vacuum): from 8 s (24 atoms, 15 k-points, 5 steps) to 46 s (42 atoms, 15 k-points, 9 steps) on 16 vCPUs (AMD EPYC), summing to 3.9 min.", "r²SCAN single point, 12 runs: from 5 s (6 atoms, 144 k-points) to 45 s (30 atoms, 18 k-points, cell with vacuum) on 4 vCPUs (AMD EPYC), summing to 4.2 min.", "r²SCAN single point, 5 runs (cell with vacuum): from 12 s (24 atoms, 36 k-points) to 26 s (48 atoms, 12 k-points) on 16 vCPUs (AMD EPYC), summing to 93 s.", "r²SCAN single point with band energies, 4 runs (cell with vacuum): from 30 s (36 atoms, 24 k-points, bands at 26 k-points) to 41 s (42 atoms, 18 k-points, bands at 26 k-points) on 16 vCPUs (AMD EPYC), summing to 2.2 min.", "r²SCAN single point with band energies, 2 runs (6 atoms, bands at 1 k-point): 5 s (75 k-points) and 6 s (72 k-points) on 4 vCPUs (AMD EPYC).", "HSE06 single point with band energies (6 atoms, 75 k-points, bands at 2 k-points): 11 s on 16 vCPUs (AMD EPYC).", "HSE06 single point, 4 runs (cell with vacuum): from 1.8 min (18 atoms, 16 k-points) to 3.7 min (30 atoms, 8 k-points) on 16 vCPUs (AMD EPYC), summing to 10 min.", "Together these used 6.4 vCPU-hours.", "These runs were for 5 cuts of its faces together."]}}